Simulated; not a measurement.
{"formula": "EuPt2Si2", "space_group": "I4/mmm", "property": "magnetic moments under pressure", "method": {"name": "r²SCAN, from cells of slightly less and more volume with the shape and atoms relaxed, at 0 K", "program": "dft", "known_error": "In our tests of r²SCAN on three strongly magnetic metals, the net moment's fall with pressure was within 12% of the measured one in two of them, but three times too small in YFe₂, and in 29 crystals whose d ln m/d ln V was 1 or more, another meta-GGA found no magnetic order in half, and typically differed by a factor of two in the rest."}, "notes": ["The values leave out spin–orbit coupling.", "The remaining notes are on the crystal's structure and ground state.", "A real form can lie above another if it is made at high pressure or temperature. DFT can also misrank two forms, as r²SCAN puts rutile above anatase, and hcp Co above bcc.", "r²SCAN puts Eu's filled 4f levels too high, which narrows the gap of a compound of divalent Eu or closes it, and its volume can be 5% too small. It also binds trivalent Eu too weakly, by about 0.6 eV for each Eu atom beyond its usual error, in our test against measurement.", "r²SCAN can choose the wrong magnetic order in a metal."], "caution": "Some of these results are doubtful; see the notes after them.", "values": {"log_moment_slope_with_log_volume": -0.06, "hydrostatic_bulk_modulus_GPa": 123}, "structure": {"cell": {"a": 4.228, "c": 9.959}, "sites": [["Eu", "2a", 0, 0, 0], ["Pt", "4d", 0, 0.5, 0.25], ["Si", "4e", 0, 0, 0.3768]], "relaxed_in": "r²SCAN", "starting_structure": "a calculated one from the Materials Project"}, "ground_state": {"method": "r²SCAN", "program": "dft", "energy_above_hull_meV_per_atom": 73, "magnetic_order": "antiferromagnetic"}, "notes_on_the_results": {"notes": ["With 2% less and more volume (steps of 0.02 in ln V), and the shape and atoms relaxed, in the same magnetic order, the pressure changes by +2.65 and −2.29 GPa, which is a bulk modulus of 123 GPa. Each 1% of volume changes a by 0.40% and c by 0.20%.", "The integral of the spin density's size, which is 1.43 μB per atom, changes by +0.06% when squeezed and by −0.20% when stretched, so d ln m/d ln V is −0.06.", "In this method a strain lowers the structure's energy, so it is mechanically unstable, and these results are for it with its symmetry kept.", "The remaining notes are on the crystal's structure and ground state.", "The crystal lies 73 meV per atom above another structure of this formula, one built by analogy with a form of LaPt₂Si₂, in space group P4/nmm."]}, "run_times": {"this_property": ["r²SCAN relaxation in a fixed cell, 5 runs (10 atoms, 486 k-points, spin-polarised): from 18 s (1 step) to 22 s (3 steps) on 16 vCPUs (AMD EPYC), summing to 1.7 min."]}}